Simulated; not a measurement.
{"formula": "Cs2ZnRu(CN)6", "space_group": "Fm-3m", "property": "relaxed structure and formation energy", "method": {"name": "r²SCAN", "program": "dft", "known_error": "On compounds other than oxides and halides in our tests, it missed measured formation enthalpies by 0.06 eV per atom and volumes by 1.6% on average. Its competing phases and elements may have used one too. Put on one zero, their energies agreed within 0.13 meV per atom in nine of ten, but about one magnetic run in fifty ended in another state."}, "notes": ["A learned potential took the relaxation's first steps, and DFT finished it. No distortion of lower symmetry was looked for, except any that an order of spins or orbitals brings, so the crystal may be unstable against one.", "The hull is built from a list of measured and predicted phases of these elements, in the same method. Most of those were relaxed by a learned potential and then loosely by DFT, which in a few left the potential's cell as it was.", "In our tests the cohesive energies of 22 transition metals missed by 0.4 eV per atom on average, and a compound carries its elements' errors in proportion.", "Our list of phases has no other structure of this formula, so none was compared.", "The gap in r²SCAN is typically 20 to 30% too narrow, by our tests."], "structure": {"cell": {"a": 10.602}, "sites": [["Cs", "8c", 0.25, 0.25, 0.25], ["Zn", "4a", 0, 0, 0], ["Ru", "4b", 0.5, 0.5, 0.5], ["C", "24e", 0.3102, 0, 0], ["N", "24e", 0.2002, 0, 0]], "relaxed_in": "r²SCAN", "before_relaxation": {"source": "a calculated one from the Materials Cloud three-dimensional crystals database, as copied in the data set Massive Atomic Diversity", "space_group": "Fm-3m", "cell": {"a": 10.556}, "sites": [["Cs", "8c", 0.25, 0.25, 0.25], ["Zn", "4a", 0, 0, 0], ["Ru", "4b", 0.5, 0.5, 0.5], ["C", "24e", 0.3111, 0, 0], ["N", "24e", 0.1997, 0, 0]]}}, "values": {"formation_energy_eV_per_atom": -0.251, "energy_above_hull_meV_per_atom": 0, "cohesive_energy_eV_per_atom": 5.47, "band_gap_eV": 4.94, "gap_is_direct": false, "least_direct_gap_eV": 5.08, "density_g_per_cm3": 3.28, "volume_Å3_per_atom": 18.62, "magnetic_order": "none", "dimensions_of_bonding": 3, "is_polar": false, "nearest_neighbours_Å": {"C–N": 1.17, "Ru–C": 2.01, "Zn–N": 2.12, "Cs–N": 3.79}, "neighbours": {"Cs": "12 N at 3.79 Å and 12 C at 3.80 Å", "Zn": "6 N at 2.12 Å [ZnN₆ octahedron]", "Ru": "6 C at 2.01 Å [RuC₆ octahedron]", "C": "1 N at 1.17 Å, 1 Ru at 2.01 Å (N–C–Ru 180°) and 4 Cs at 3.80 Å", "N": "1 C at 1.17 Å, 1 Zn at 2.12 Å (C–N–Zn 180°) and 4 Cs at 3.79 Å"}, "lowest_mixture_of_other_formulas": [{"formula": "CsC2N3", "space_group": "P1", "share_of_atoms": 0.375, "formation_energy_eV_per_atom": -0.25, "structure_is_from": "our own calculations"}, {"formula": "ZnCN2", "space_group": "I-42d", "share_of_atoms": 0.25, "formation_energy_eV_per_atom": -0.149, "structure_is_from": "the Materials Project"}, {"formula": "Cs2CN2", "space_group": "C2/m", "share_of_atoms": 0.156, "formation_energy_eV_per_atom": -0.566, "structure_is_from": "the Materials Project"}, {"formula": "C", "share_of_atoms": 0.156}, {"formula": "Ru", "share_of_atoms": 0.062}], "energy_above_that_mixture_meV_per_atom": -32}, "notes_on_the_results": {"notes": ["The formation energy is relative to bcc Cs, hcp Zn, hcp Ru, graphite and N₂ molecules.", "The relaxed crystal is itself among the listed phases, one from our own calculations.", "No moments survive from a start with parallel spins.", "The band gap is indirect, from X to a point near k = (0.4, 0, 0). The least direct gap lies at a point near k = (0.77, 0, 0). Here k is in the reciprocal axes of the conventional cell."]}, "run_times": {"relaxation_and_ground_state": ["r²SCAN single point, 2 runs (16 atoms): 9 s (5×5×5 k-mesh) and 10 s (3×3×3 k-mesh, spin-polarised) on 4 vCPUs (AMD EPYC).", "r²SCAN relaxation (16 atoms, 3×3×3 k-mesh, 5 steps): 11 s on 4 vCPUs (AMD EPYC).", "r²SCAN single point with band energies, 2 runs (16 atoms, 3×3×3 k-mesh): 11 s (bands at 22 k-points) and 11 s (bands at 19 k-points) on 4 vCPUs (AMD EPYC).", "Together these used 3.5 vCPU-minutes."]}}